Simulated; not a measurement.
{"series": "Exchange of hfac in M(hfac)3 with H2O, in the gas", "what_changes": "the central atom, M", "about": "These values are gathered from the members' own records, and the series may have further members that aren't given here. A pair of members is compared in the methods that have both. The methods disagree on it if two put it in opposite orders, each by more than any stated margin, and it's otherwise too close to tell if one is within that margin. Signs are counted likewise. A percentage is null where the mean size is within the margin. Agreement between methods doesn't show that they're right.", "quantities": [{"quantity": "the reaction's enthalpy at 298 K, in kJ/mol", "methods_and_checks": ["Single points, in Gaussian bases, on PBE0-D3(BJ) structures, with shared vibrational and spin–orbit terms. CCSD(T) is in a triple-zeta basis, with MP2's correction to quadruple zeta. A member may never have been made. The check that follows covers only the members that are marked as within it. On 30 measured exchange enthalpies (nearly all the mean, per ligand, of replacing all of a centre's halides, methyls or hydrides with HF or water), ωB97M-V is off by a mean of 5 kJ/mol (11%), and passes the marks that were set beforehand."], "members": [{"member": "Sc(hfac)3", "ωB97M-V": 98.7, "PBE0-D3(BJ)": 92.1, "r²SCAN-D4": 94.2, "ωB97M(2)": 101.8}, {"member": "Y(hfac)3", "ωB97M-V": 108.1, "PBE0-D3(BJ)": 101.2, "r²SCAN-D4": 103.1, "ωB97M(2)": 108.9}, {"member": "La(hfac)3", "ωB97M-V": 95.7, "PBE0-D3(BJ)": 89.8, "r²SCAN-D4": 90.7, "ωB97M(2)": 98.3}, {"member": "Cr(hfac)3", "ωB97M-V": 148.3, "PBE0-D3(BJ)": 142.1, "r²SCAN-D4": 147.7, "ωB97M(2)": 148.0}, {"member": "Fe(hfac)3", "note": "The methods disagree on the spin of Fe(hfac)3: the doublet is lower in ωB97M(2). Every value is for the sextet. ", "ωB97M-V": 76.1, "PBE0-D3(BJ)": 69.4, "r²SCAN-D4": 73.7, "ωB97M(2)": 75.9}, {"member": "Ru(hfac)3", "ωB97M-V": 153.5, "PBE0-D3(BJ)": 141.2, "r²SCAN-D4": 155.2, "ωB97M(2)": 160.7}, {"member": "Co(hfac)3", "note": "The methods disagree on the spin of Co(OH)(hfac)2: the quintet is lower in PBE0-D3(BJ). Every value is for the triplet. The methods disagree on the spin of Co(OH)(hfac)2: the singlet is lower in ωB97M(2). Every value is for the triplet. Its own record has more doubts.", "ωB97M-V": 151.1, "PBE0-D3(BJ)": 119.9, "r²SCAN-D4": 154.4, "ωB97M(2)": 179.1}, {"member": "Ir(hfac)3", "ωB97M-V": 188.4, "PBE0-D3(BJ)": 185.6, "r²SCAN-D4": 183.9, "ωB97M(2)": 196.2}, {"member": "Al(hfac)3", "ωB97M-V": 109.0, "PBE0-D3(BJ)": 101.7, "r²SCAN-D4": 108.3, "ωB97M(2)": 107.0}, {"member": "Ga(hfac)3", "ωB97M-V": 84.8, "PBE0-D3(BJ)": 75.9, "r²SCAN-D4": 85.7, "ωB97M(2)": 85.3}, {"member": "In(hfac)3", "ωB97M-V": 101.1, "PBE0-D3(BJ)": 93.9, "r²SCAN-D4": 101.6, "ωB97M(2)": 102.3}], "agreement": {"margin": 4.0, "all methods": {"on_each_member's_sign": {"agree": 11, "disagree": 0}, "on_each_pair's_order": {"agree": 47, "disagree": 2, "too_close_to_tell": 6}}, "PBE0-D3(BJ) against ωB97M-V": {"on_each_member's_sign": {"agree": 11, "disagree": 0}, "on_each_pair's_order": {"agree": 49, "disagree": 0, "too_close_to_tell": 6}, "mean_difference": -9.27, "mean_absolute_difference_as_percent_of_the_mean_size": 7.8, "mean_absolute_difference_in_changes_between_members_as_percent_of_their_mean_size": 16.0}, "r²SCAN-D4 against ωB97M-V": {"on_each_member's_sign": {"agree": 11, "disagree": 0}, "on_each_pair's_order": {"agree": 49, "disagree": 0, "too_close_to_tell": 6}, "mean_difference": -1.48, "mean_absolute_difference_as_percent_of_the_mean_size": 2.2, "mean_absolute_difference_in_changes_between_members_as_percent_of_their_mean_size": 8.7}, "ωB97M(2) against ωB97M-V": {"on_each_member's_sign": {"agree": 11, "disagree": 0}, "on_each_pair's_order": {"agree": 49, "disagree": 0, "too_close_to_tell": 6}, "mean_difference": 4.43, "mean_absolute_difference_as_percent_of_the_mean_size": 4.1, "mean_absolute_difference_in_changes_between_members_as_percent_of_their_mean_size": 19.1}}}, {"quantity": "the saddle point's enthalpy over the separate reactants at 298 K, in kJ/mol", "methods_and_checks": ["Single points, in Gaussian bases, on PBE0-D3(BJ) structures, with shared vibrational and spin–orbit terms. CCSD(T) is in a triple-zeta basis, with MP2's correction to quadruple zeta. A member may never have been made. The check that follows covers only the members that are marked as within it. A check on 9 measured activation energies (of β-hydride elimination from alkyls of B, Al and Ga, and of the decay of SiH4, Si2H6 and GeH4) missed its marks, as only 5 gave a saddle in PBE0. With ωB97M-V added for such saddles, 9 of the same cases give one, and ωB97M-V is off by a mean of 10 kJ/mol (6.3%), and most on Si2H6, whose saddle lies under its products. Its changes between like molecules are 83% off, and too few are clear for a verdict. Any complex of the two reactants isn't calculated here. Where a Lewis acid meets a base such as NH3 or H2O, the barrier from their complex can be higher by 100 kJ/mol or more."], "members": [{"member": "Cr(hfac)3", "note": "In enthalpy the saddle lies below the separate products, so parting those takes more than this barrier. ", "ωB97M-V": 95.2, "PBE0-D3(BJ)": 99.0, "r²SCAN-D4": 98.4, "ωB97M(2)": 98.2}, {"member": "Fe(hfac)3", "note": "In enthalpy the saddle lies below the separate products, so parting those takes more than this barrier. The methods disagree on the spin of Fe(hfac)3: the doublet is lower in ωB97M(2). Every value is for the sextet. ", "ωB97M-V": 68.4, "PBE0-D3(BJ)": 67.5, "r²SCAN-D4": 63.8, "ωB97M(2)": 71.6}, {"member": "Ru(hfac)3", "note": "In enthalpy the saddle lies below the separate products, so parting those takes more than this barrier. ", "ωB97M-V": 98.5, "PBE0-D3(BJ)": 108.1, "r²SCAN-D4": 108.4, "ωB97M(2)": 110.8}, {"member": "Al(hfac)3", "note": "In enthalpy the saddle lies below the separate products, so parting those takes more than this barrier.", "ωB97M-V": 88.6, "PBE0-D3(BJ)": 88.4, "r²SCAN-D4": 87.0, "ωB97M(2)": 91.3}, {"member": "Ga(hfac)3", "note": "In enthalpy the saddle lies below the separate products, so parting those takes more than this barrier.", "ωB97M-V": 70.5, "PBE0-D3(BJ)": 69.4, "r²SCAN-D4": 66.1, "ωB97M(2)": 75.0}], "agreement": {"margin": 4.0, "all methods": {"on_each_member's_sign": {"agree": 5, "disagree": 0}, "on_each_pair's_order": {"agree": 8, "disagree": 0, "too_close_to_tell": 2}}, "PBE0-D3(BJ) against ωB97M-V": {"on_each_member's_sign": {"agree": 5, "disagree": 0}, "on_each_pair's_order": {"agree": 8, "disagree": 0, "too_close_to_tell": 2}, "mean_difference": 2.24, "mean_absolute_difference_as_percent_of_the_mean_size": 3.7, "mean_absolute_difference_in_changes_between_members_as_percent_of_their_mean_size": 30.7}, "r²SCAN-D4 against ωB97M-V": {"on_each_member's_sign": {"agree": 5, "disagree": 0}, "on_each_pair's_order": {"agree": 8, "disagree": 0, "too_close_to_tell": 2}, "mean_difference": 0.5, "mean_absolute_difference_as_percent_of_the_mean_size": 5.6, "mean_absolute_difference_in_changes_between_members_as_percent_of_their_mean_size": 43.1}, "ωB97M(2) against ωB97M-V": {"on_each_member's_sign": {"agree": 5, "disagree": 0}, "on_each_pair's_order": {"agree": 8, "disagree": 0, "too_close_to_tell": 2}, "mean_difference": 5.14, "mean_absolute_difference_as_percent_of_the_mean_size": 6.1, "mean_absolute_difference_in_changes_between_members_as_percent_of_their_mean_size": 24.4}}}]}